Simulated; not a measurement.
{"formula": "CuP2", "space_group": "P2_1/c", "property": "relaxed structure and ground state", "method": {"name": "revPBE+D3", "program": "dft", "in_general": "The crystal is relaxed with density functional theory in a plane-wave PAW code, using revPBE+D3, with spin. That is revPBE, a GGA functional, with the D3(BJ) correction for dispersion forces. DFT starts from a learned potential's guess (PET-MAD or PET-OMat) where that lies near the starting structure, and from the starting structure too where the guess goes far. A few collinear magnetic orders are tried wherever a moment survives, and the relaxation keeps the starting symmetry unless such an order lowers it. All this is at 0 K, for perfectly ordered crystals, without zero-point energy, spin–orbit coupling or a Hubbard U."}, "structure": {"cell": {"a": 5.722, "b": 4.703, "c": 7.334, "beta": 113.48}, "sites": [["Cu", "4e", 0.1394, 0.0338, 0.4103], ["P", "4e", 0.2451, 0.7234, 0.6934], ["P", "4e", 0.4032, 0.1205, 0.0764]], "relaxed_in": "revPBE+D3", "starting_structure": "a measured one from the Crystallography Open Database", "before_relaxation": {"space_group": "P2_1/c", "cell": {"a": 5.802, "b": 4.807, "c": 7.525, "beta": 112.68}, "sites": [["Cu", "4e", 0.1435, 0.0395, 0.4158], ["P", "4e", 0.2493, 0.7212, 0.6989], ["P", "4e", 0.4066, 0.1147, 0.0805]]}}, "values": {"volume_Å3_per_atom": 15.08, "density_g_per_cm3": 4.6, "formation_energy_eV_per_atom": -0.115, "band_gap_eV": 0.67, "least_direct_gap_eV": 0.86, "magnetic_order": "none"}, "measured": ["Measured at an unlisted temperature: a = 5.802 Å, b = 4.807 Å, c = 7.525 Å and β = 112.68° (Acta Chemica Scandinavica 19, 229, 1965; COD 1541349). The relaxed volume is 6.5% smaller. In the measured cell, the relaxed fractional coordinates put every atom within 0.05 Å of its measured place."], "notes_on_the_results": {"notes": ["Relaxed CuP₂: space group P2_1/c, 12 atoms in the primitive cell, 15.08 Å³ per atom, 4.60 g/cm³", "Neighbours: Cu has 4 P at 2.22 to 2.41 Å and 1 Cu at 2.46 Å [CuP₄, with angles of 95 to 121°; 1 more P at 3.23 Å]. P1 has 2 P at 2.18 and 2.19 Å and 3 Cu (1 at 2.26, 1 at 2.32 and 1 at 2.41 Å). P2 has 3 P (2 at 2.18 and 1 at 2.19 Å) and 1 Cu at 2.22 Å.", "Formation energy: −0.115 eV per atom, from fcc Cu (space group Fm-3m) and black P (space group Cmce; measured enthalpies start from red P or else from white P, which lies higher).", "Magnetism: no moments survive from a start with parallel spins.", "Band gap (revPBE+D3): 0.67 eV, indirect, from a point near k = (0, 0.37, 0) to a point near k = (0.07, 0, 0.13). The least direct gap is 0.86 eV, at a point near k = (0.01, 0, 0.2). Here k is in the reciprocal axes of the conventional cell."]}, "run_times": {"this_calculation": ["revPBE+D3 single point, 3 runs (12 atoms): from 7 s (48 k-points, spin-polarised) to 14 s (256 k-points) on 4 vCPUs (AMD EPYC), summing to 32 s.", "revPBE+D3 relaxation, 2 runs (12 atoms): 9 s (96 k-points, 3 steps) and 10 s (48 k-points, 8 steps) on 4 vCPUs (AMD EPYC).", "revPBE+D3 single point with band energies (12 atoms, 144 k-points, bands at 215 k-points): 15 s on 16 vCPUs (Intel Xeon).", "revPBE+D3 single point with band energies (12 atoms, 144 k-points, bands at 20 k-points): 8 s on 4 vCPUs (AMD EPYC).", "s-dftd3, D3 dispersion energies at several volumes (12 atoms): 1 s on 4 vCPUs (AMD EPYC).", "Together these used 8.0 vCPU-minutes."]}}